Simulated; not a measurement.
{"reaction": "Ti(NMe2)3(O2CH) → TiH(NMe2)3 + CO2", "what": "β-Hydride elimination from O2CH in tris(dimethylamido)(formato)titanium, in the gas", "ligands": {"NMe2": "dimethylamido", "O2CH": "formato"}, "about": "Each species is calculated as one uncharged molecule in vacuum, in its lowest form found, whatever its form in a real solid, liquid or vapour. Molecules are chosen to fill series, and some have never been made.", "series": ["β-Hydride elimination from O2CH in M(NMe2)3(O2CH), in the gas", "β-Hydride elimination from X in Ti(NMe2)3X, in the gas"], "method": {"program": "The DFT code, in Gaussian basis sets, with all electrons and scalar relativity (X2C).", "structures": "Shapes, conformers and spins were searched with the learned potential OrbMol-v2. The lowest few of each spin were then relaxed in PBE0-D3(BJ), which also gave the harmonic vibrations. That used x2c-TZVPPall on C and H, and the energies' basis on other atoms.", "energies": "Single points on those structures, each with a search for lower electronic states, in x2c-TZVPPall (quadruple zeta from K on) with added diffuse functions, and with no counterpoise correction. Open shells are unrestricted, and so is a singlet where that lowers it. Each species has the spin that is lowest in ωB97M-V, which is the main method. ωB97M(2) is a double hybrid.", "CCSD(T)": "On restricted Hartree–Fock orbitals, in x2c-TZVPPall, plus MP2's change on going to x2c-QZVPPall with added diffuse functions. Hf to Hg instead have cc-pwCVTZ-PP and cc-pwCVQZ-PP, with core potentials. The valence is correlated, with any shells just under it, and the rest is frozen. It isn't extrapolated to a complete basis.", "thermal_terms": "An ideal gas at 1 bar, of rigid rotors with PBE0-D3(BJ)'s unscaled harmonic vibrations. The entropy of modes under about 100 cm⁻¹ is damped by Grimme's formula. Only one conformer counts, so entropies and free energies of floppy molecules are rough. All the methods share these terms, and the spin–orbit shift.", "charges_and_bond_orders": "Intrinsic charges and spin populations come from the DFT code's own form of intrinsic atomic orbitals, and bond orders are Wiberg–Mayer indices in similar orbitals.", "spin_orbit_coupling": "Only degenerate radicals' first-order lowering is counted, from their PBE0 orbitals, or for a free atom from the DFT code's built-in PBE atom."}, "check_against_measurements": "This kind of step is unchecked, as the check had no such case. On 16 measured enthalpies of reductive elimination (of H2, CH4, SiH4 or a halogen, mostly from groups 13 and 14), ωB97M-V is off by a mean of 11 kJ/mol (3.7%), and passes the marks that were set beforehand.", "check_of_the_search": "Of 139 random reactions that were searched again, with 2.5 times the effort and other random starts, 0 of 263 species and 2 of 32 saddles came out over 4 kJ/mol lower. The largest fall in a barrier was 41 kJ/mol (13%). The reaction enthalpies moved by a mean of 0.1 kJ/mol (0.04%). That leaves out 1 whose repeat hadn't ended.", "products_less_reactants": {"enthalpy_at_298_K_kJ_per_mol": {"ωB97M-V": 153.3, "PBE0-D3(BJ)": 156.0, "r²SCAN-D4": 160.6, "ωB97M(2)": 161.0, "CCSD(T)": 165.4}, "agreement": "The 5 values agree on its sign. They span 12 kJ/mol, or 8% of ωB97M-V's.", "its_parts_kJ_per_mol": {"ωB97M-V electronic energy": 168.8, "spin–orbit shift": 0.0, "PBE0-D3(BJ) zero-point energy": -16.6, "heating to 298 K": 1.1}, "PBE0-D3(BJ)_entropy_at_298_K_J_per_mol_K": 145, "ωB97M-V_Gibbs_energy_at_1_bar_kJ_per_mol": {"298 K": 110, "500 K": 79, "700 K": 48}, "D3(BJ)_dispersion's_part_of_PBE0's_value_kJ_per_mol": 13.5}, "barrier": {"path": "One step, in the reactant's spin, in which a hydrogen moves from the ligand's β carbon to the centre, through a four-membered ring. No other mechanism was searched, and one may be faster.", "search": "It's the lowest found in 40 tries with the learned potential OrbMol-v2, refined in PBE0-D3(BJ). It was followed downhill to both sides in PBE0-D3(BJ) too.", "check_against_measurements": "This reaction counts as unchecked, as the check had too few cases like it. A check on 9 measured activation energies (of β-hydride elimination from alkyls of B, Al and Ga, and of the decay of SiH4, Si2H6 and GeH4) missed its marks, as only 5 gave a saddle in PBE0. With ωB97M-V added for such saddles, 9 of the same cases give one, and ωB97M-V is off by a mean of 10 kJ/mol (6.3%), and most on Si2H6, whose saddle lies under its products. Its changes between like molecules are 83% off, and too few are clear for a verdict.", "from_the_separate_reactants_to_the_saddle_without_tunnelling": {"enthalpy_at_298_K_kJ_per_mol": {"ωB97M-V": 173.5, "PBE0-D3(BJ)": 167.7, "r²SCAN-D4": 167.3, "ωB97M(2)": 177.0, "CCSD(T)": 181.8}, "agreement": "The 5 values agree on its sign. They span 14 kJ/mol, or 8% of ωB97M-V's.", "its_parts_kJ_per_mol": {"ωB97M-V electronic energy": 187.9, "spin–orbit shift": 0.0, "PBE0-D3(BJ) zero-point energy": -14.5, "heating to 298 K": 0.1}, "PBE0-D3(BJ)_entropy_at_298_K_J_per_mol_K": 3, "ωB97M-V_Gibbs_energy_at_1_bar_kJ_per_mol": {"298 K": 173, "500 K": 172, "700 K": 172}, "D3(BJ)_dispersion's_part_of_PBE0's_value_kJ_per_mol": 0.3}, "saddle_in_PBE0-D3(BJ)": {"imaginary_wavenumber_cm⁻¹": 264, "breaking": [{"bond": "C–H", "length_Å": 1.867, "order": 0.16}, {"bond": "Ti–O", "length_Å": 2.58, "order": 0.11}], "forming": [{"bond": "Ti–H", "length_Å": 1.787, "order": 0.57}], "moving_hydrogen's_intrinsic_charge_e": -0.35, "centre's_intrinsic_charge_e": 1.23, "atoms_Å": "Ti 0.000 0.000 0.000; C -1.093 -2.382 1.124; N 0.130 -1.656 0.876; C 1.281 -2.313 1.435; H -1.063 -3.383 0.671; H -1.955 -1.850 0.715; H -1.269 -2.509 2.200; H 1.183 -2.437 2.523; H 2.183 -1.738 1.231; H 1.411 -3.316 1.006; C -1.083 -1.597 -2.306; N -0.604 -0.355 -1.755; C -0.476 0.663 -2.773; H -2.076 -1.474 -2.758; H -0.411 -1.967 -3.092; H -1.152 -2.365 -1.537; H -1.447 0.901 -3.227; H -0.068 1.588 -2.364; H 0.191 0.329 -3.580; C 2.771 0.967 -0.889; N 1.737 0.697 0.065; C 1.959 1.256 1.373; H 3.733 0.544 -0.567; H 2.921 2.046 -1.033; H 2.519 0.527 -1.855; H 1.106 1.036 2.035; H 2.067 2.348 1.347; H 2.850 0.832 1.855; O -0.719 2.468 -0.217; C -1.637 2.353 0.519; O -2.589 2.585 1.140; H -1.307 0.597 1.062"}}, "rates": {"method": "Transition-state theory for this one path, with no tunnelling or recrossing. It's capped where the step or its reverse would outrun the collisions of hard spheres 5 Å across. It's the forward rate alone, in the high-pressure limit, so a small molecule at a reactor's pressure can be far slower, and a surface far faster. The rates aren't checked against measurements, and an error of 10 kJ/mol changes one 8-fold at 300 °C. The methods share their entropies, whose error can be tenfold too, and isn't in the spread.", "200 °C": {"log10_of_the_rate_per_s": {"ωB97M-V": -6.0, "PBE0-D3(BJ)": -5.4, "r²SCAN-D4": -5.3, "ωB97M(2)": -6.4, "CCSD(T)": -6.9}, "spread_across_methods_in_powers_of_ten": 1.6, "in_ωB97M-V": {"set_by": "the saddle", "ΔH_kJ_per_mol": 173, "log10_of_the_prefactor_of_exp(−ΔH/RT)_per_s": 13.1}}, "300 °C": {"log10_of_the_rate_per_s": {"ωB97M-V": -2.6, "PBE0-D3(BJ)": -2.1, "r²SCAN-D4": -2.0, "ωB97M(2)": -2.9, "CCSD(T)": -3.4}, "spread_across_methods_in_powers_of_ten": 1.3, "in_ωB97M-V": {"set_by": "the saddle", "ΔH_kJ_per_mol": 173, "log10_of_the_prefactor_of_exp(−ΔH/RT)_per_s": 13.2}}, "400 °C": {"log10_of_the_rate_per_s": {"ωB97M-V": -0.2, "PBE0-D3(BJ)": 0.2, "r²SCAN-D4": 0.3, "ωB97M(2)": -0.5, "CCSD(T)": -0.8}, "spread_across_methods_in_powers_of_ten": 1.1, "in_ωB97M-V": {"set_by": "the saddle", "ΔH_kJ_per_mol": 173, "log10_of_the_prefactor_of_exp(−ΔH/RT)_per_s": 13.2}}}, "species": [{"species": "Ti(NMe2)3(O2CH)", "name": "tris(dimethylamido)(formato)titanium", "formula": "C7H19N3O2Ti", "spin": "singlet", "starts_relaxed": {"by the learned potential": 32, "by DFT, until clearly higher": 1}, "in_PBE0-D3(BJ)": {"bonds_to_the_centre": [{"ligand": "NMe2", "count": 1, "distances_Å": {"Ti–N": 1.893}, "bond_order": 1.04, "relaxed_force_constant_N_per_m": 299, "ligand's_intrinsic_charge_e": -0.26}, {"ligand": "NMe2", "count": 1, "distances_Å": {"Ti–N": 1.881}, "bond_order": 1.06, "relaxed_force_constant_N_per_m": 299, "ligand's_intrinsic_charge_e": -0.25}, {"ligand": "NMe2", "count": 1, "distances_Å": {"Ti–N": 1.869}, "bond_order": 1.06, "relaxed_force_constant_N_per_m": 320, "ligand's_intrinsic_charge_e": -0.23}, {"ligand": "O2CH", "count": 1, "binds": "by 2 of its 2 possible donor atoms", "distances_Å": {"Ti–O": [2.135, 2.232]}, "sum_of_those_bonds'_orders": 0.6, "ligand's_intrinsic_charge_e": -0.61}], "angles_degrees": {"N–Ti–N": [102, 108], "N–Ti–O": [91, 94, 97, 118, 129, 150], "O–Ti–O": [60]}, "centre's_charge_e": {"intrinsic": 1.35, "Bader": 2.14}, "dipole_moment_D": 1.07, "highest_filled_level_eV": -6.17, "orbital_gap_eV": 5.34, "zero_point_energy_kJ_per_mol": 707.3, "entropy_at_298_K_J_per_mol_K": 582, "strongest_harmonic_infrared_bands_[cm⁻¹,km/mol]": [[985, 162], [995, 200], [1640, 250], [2976, 378], [2981, 264]], "atoms_Å": "Ti 0.000 0.000 0.000; C -1.090 -2.366 1.271; N 0.114 -1.658 0.906; C 1.293 -2.356 1.348; H -1.105 -3.372 0.829; H -1.979 -1.834 0.932; H -1.171 -2.486 2.360; H 1.292 -2.497 2.438; H 2.190 -1.805 1.070; H 1.353 -3.357 0.896; C -0.568 -1.868 -2.285; N -0.374 -0.541 -1.762; C -0.431 0.460 -2.804; H -1.548 -1.965 -2.774; H 0.193 -2.110 -3.040; H -0.505 -2.607 -1.489; H -1.409 0.461 -3.304; H -0.265 1.459 -2.401; H 0.330 0.267 -3.573; C 2.818 0.712 -0.919; N 1.772 0.593 0.053; C 2.087 1.174 1.334; H 3.731 0.197 -0.589; H 3.084 1.763 -1.100; H 2.505 0.270 -1.865; H 1.243 1.066 2.029; H 2.308 2.247 1.254; H 2.948 0.681 1.804; O -0.852 2.056 -0.171; C -1.676 1.738 0.710; O -1.646 0.586 1.226; H -2.434 2.458 1.050"}}, {"species": "TiH(NMe2)3", "name": "tris(dimethylamido)hydridotitanium", "formula": "C6H19N3Ti", "spin": "singlet", "starts_relaxed": {"by the learned potential": 32, "by DFT, until clearly higher": 1}, "in_PBE0-D3(BJ)": {"bonds_to_the_centre": [{"ligand": "H", "count": 1, "distances_Å": {"Ti–H": 1.736}, "bond_order": 0.77, "relaxed_force_constant_N_per_m": 151, "ligand's_intrinsic_charge_e": -0.39}, {"ligand": "NMe2", "count": 3, "distances_Å": {"Ti–N": 1.88}, "bond_order": 1.03, "relaxed_force_constant_N_per_m": 323, "ligand's_intrinsic_charge_e": -0.28}], "angles_degrees": {"H–Ti–N": [107], "N–Ti–N": [112]}, "centre's_charge_e": {"intrinsic": 1.22, "Bader": 2.03}, "dipole_moment_D": 1.99, "highest_filled_level_eV": -6.28, "orbital_gap_eV": 5.75, "zero_point_energy_kJ_per_mol": 659.5, "entropy_at_298_K_J_per_mol_K": 513, "strongest_harmonic_infrared_bands_[cm⁻¹,km/mol]": [[640, 269], [985, 409], [1647, 376], [2977, 563], [3018, 201]], "atoms_Å": "Ti 0.000 0.000 0.000; H -0.969 1.381 0.409; C 2.142 0.970 1.492; N 1.290 -0.187 1.354; C 1.583 -1.230 2.295; H 3.198 0.719 1.324; H 1.864 1.745 0.768; H 2.057 1.420 2.490; H 0.915 -2.079 2.145; H 1.470 -0.883 3.332; H 2.615 -1.591 2.184; C 2.153 0.474 -2.105; N 0.792 0.356 -1.667; C -0.174 0.581 -2.716; H 2.838 0.292 -1.276; H 2.363 1.473 -2.511; H 2.384 -0.253 -2.896; H -1.195 0.501 -2.327; H -0.074 1.583 -3.151; H -0.069 -0.152 -3.529; C -1.833 -1.741 1.169; N -1.149 -1.486 -0.077; C -1.508 -2.400 -1.125; H -1.544 -1.004 1.927; H -2.922 -1.672 1.055; H -1.597 -2.738 1.566; H -0.964 -2.164 -2.040; H -1.269 -3.437 -0.850; H -2.584 -2.361 -1.345"}}, {"species": "CO2", "name": "carbon dioxide", "formula": "CO2", "smiles": "O=C=O", "spin": "singlet"}], "run_times": ["search over shapes, conformers and spins, with the learned potential OrbMol-v2, 3 runs (3 to 32 atoms): 7 to 390 s each on 4 vCPUs (AMD EPYC).", "PBE0-D3(BJ) relaxations and vibrations, in the DFT code, 2 runs (29 to 32 atoms): 170 to 509 s each on 16 vCPUs (AMD EPYC).", "single points in four functionals, with PBE0's charges and bond orders, in the DFT code, 3 runs (29 to 32 atoms): 100 to 224 s each on 16 vCPUs (AMD EPYC).", "PBE0-D3(BJ) relaxations and vibrations, in the DFT code (3 atoms): 24 s on 4 vCPUs (AMD EPYC).", "single points in four functionals, with PBE0's charges and bond orders, in the DFT code (3 atoms): 18 s on 4 vCPUs (AMD EPYC).", "CCSD(T) in a triple-zeta basis, and MP2 in a quadruple-zeta one, in the DFT code (32 atoms): 84 s on one H100.", "CCSD(T) in a triple-zeta basis, and MP2 in a quadruple-zeta one, in the DFT code, 2 runs (29 to 32 atoms): 39 to 105 s each on one H200.", "CCSD(T) in a triple-zeta basis, and MP2 in a quadruple-zeta one, in the DFT code (3 atoms): 6 s on 4 vCPUs (AMD EPYC).", "search for the saddle point, with the learned potential OrbMol-v2 (32 atoms): 939 s on 4 vCPUs (AMD EPYC).", "PBE0-D3(BJ) saddle search and vibrations, in the DFT code (32 atoms): 973 s on 16 vCPUs (AMD EPYC)."]}